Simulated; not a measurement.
{"title": "A matched pair for the selective deposition of Ru: Ru(tmm)(CO)₃, with thiophene as the inhibitor, on TiN(100) and on Si₃N₄", "precursor": "Ru(tmm)(CO)₃ [tricarbonyl(trimethylenemethane)ruthenium]", "inhibitor": "thiophene", "co-reactant": "H₂ [hydrogen]", "series": ["Selective deposition: Ru(tmm)(CO)₃ [tricarbonyl(trimethylenemethane)ruthenium], after each inhibitor, on two surfaces. The first is bare TiN(100), and the second is amorphous Si₃N₄ with 4.3 NH₂ and 4.3 NH per nm²"], "method": "Plane-wave PAW DFT, on periodic slabs. Learned potentials quenched any glass and proposed the poses and paths, and r²SCAN+rVV10 refined the lowest, so it gives the structures, bond lengths and charges. The other functionals' energies are single points on those structures, with hybrids only where the slab has a gap. A lower pose or path may exist, and only a few sorts of first reaction were searched. On a layer those were up to three sorts at what is left of the surface, and one attack on the inhibitor.", "known_errors": "Such calculations failed our test of whether they predict a measured selectivity. A kinetic rule, which we fixed beforehand, turned their energies into a call of growth on one surface, on the other, or with no selectivity. It was right for 22 of 50 published cases (44%), where always saying “no selectivity” is right for 25. Of the 25 selective cases it got 6 and had 3 backwards, and it called 9 of the other 25 selective. Where all the functionals agreed it was right for 19 of 38. On 24 further cases it got 11, as does that same guess. This tests the slabs, the energies and that rule together, and says nothing of any one energy's accuracy. The simpler comparisons of rates that are given here weren't tested themselves, and neither they nor the methods' agreement should be read as a forecast of whether or where a film grows. Each surface is one small, ideal patch, which is taken to stay as it is. A rate is that of the most reactive site that was found, however scarce, so a face with few such sites can seem as reactive as one with many. Steps, grain boundaries, dirt, later reactions, the precursor's decomposition in the gas and the growth of nuclei are left out, so a ratio of first steps' rates isn't a film's selectivity. This method's transition states missed our check against measurements: r²SCAN+rVV10 put 18 of 19, mostly of small molecules on silicon and metals, lower against the gas than experiments do, and was off by 0.38 eV on average (76% of their mean size, or 3.7 decades in a rate at 250 °C), and rev-vdW-DF2 by 0.30 eV (59%). A second check judged r²SCAN+rVV10's mean errors by pass marks that we fixed beforehand. Its measurements are mostly of small molecules, and its desorptions mostly of weakly bound ones, near 200 K. The 55 free-energy barriers to desorption from metals were 22% off, mostly too high, which passes, but is no better than guessing one value for all (rev-vdW-DF2 was 30% off, mostly too low, and misses). Without Au and Ag r²SCAN+rVV10's error is 32%, which would miss. The 31 on bare oxides and graphite were 18% off, which passes (rev-vdW-DF2 was 29% off, and misses). The 20 prefactors of desorption were 1.5 decades off, mostly too high, which only just passes, but is no better than guessing one value for all. The 16 free-energy barriers to a first reaction on metals were 26% off, mostly too low, which misses (rev-vdW-DF2 was 26% off, mostly too low, and misses). The 14 free-energy barriers to a layer's decomposition on metals were 51% off, mostly too high, which misses, and is no better than guessing one value for all (rev-vdW-DF2 was 50% off, and misses). The worst was four times too high, in a perfect layer that left its fragments no free site, and 3 more layers gave no value. The 10 chances that a precursor reacts at a collision were 4.2 decades off, too high in 8, which misses, and is no better than guessing one value for all (rev-vdW-DF2 was 4.0 decades off, too high in 8, and misses). About half of those references are our estimates from the dose that saturates a face, whereas the calculation is for its best site. The 12 chances that H₂ or CH₄ reacts at a collision with a metal were 1.6 decades off, too high in 12, which passes (rev-vdW-DF2 was 1.0 decades off, too high in 10, and passes). The 43 full layers' densities were 27% off, which misses. On metals the outcome was right for 42 of 43 molecules that react on heating, and 18 of 27 that leave whole, which misses. Another 5 of its slowest cases hadn't ended. No rate was checked for a precursor of Mo, Ru or Hf, on a native oxide, or for any precursor on a layer. The Si₃N₄ slab isn't in its lowest form. The values here count from the slab as it was prepared, unless they say otherwise.", "definitions": "Energies are electronic ones, in eV, with no zero-point term. A binding energy, a top and a reaction energy count from the surface and the molecule apart, and are negative where they lie lower. A reaction's top is its highest saddle, or what stands in for one, and its products may lie higher still. Its barrier is that top above the whole molecule's bound state, as it's given. No barrier was searched between that state and the gas or a path's start, so the desorption barrier is taken as the binding's size. A reaction's values are those of the site where its path was followed, and its product may lie lower at another. A table of the fastest reaction's rates takes each method's own fastest at each temperature. But on a layer each reaction's way in from the gas was followed too, and gives the top where it's the harder step. A layer's loss counts from the intact layer, with any co-reactant apart. It's that of one of the better-held molecules, so a weaker one may go sooner, and the last ones later. A method that has no value for it is given r²SCAN+rVV10's in the fates. Those and the uptakes are a freshly dosed layer's, before any co-reactant. A star marks what is bound to the surface, and ·H a molecule or ligand that has taken up a hydrogen.", "rates": {"about": "Rates are by transition-state theory, from each named method's energies on r²SCAN+rVV10's structures, with a value for each temperature. The spread is the range of the methods' logarithms. rev-vdW-DF2 and optB88-vdW are close kin, so their agreement shows little. Gases are ideal, with their translation, rigid rotation, symmetry number and spin. Calculated vibrations are r²SCAN+rVV10's harmonic ones, of the whole molecule and of the surface's light atoms that it engages. A small imaginary one counts as real, and any under 50 cm⁻¹ is raised to that. Estimated vibrations come from a rule of ours, which turns a gas's rigid motions into soft vibrations and is fitted to calculated ones, so their prefactors are only typical ones. On 919 calculated states, most of them outside that fit, it misses the free energy's thermal part by 12% on average (about 13-fold in a rate at 280 °C), and by far more with bulky ligands, so it's shifted to match a like calculated state where there is one. For a bulky precursor that is bonded or reacting on an insulator's layer, that shift instead comes from fits of ours to how tightly its structure is held, made on about 4,000 calculated states. With each face left out in turn, they miss those states' thermal part by 5% on average (about threefold in a rate at 250 °C). They're less sure in the most crowded states, and at a top that is no saddle. On a conductor's layer the same fits are used, and are less sure, since they were made on insulators. They're corrected there by half of their mean miss on the clean face, for that precursor or else for others. Every site is taken to cover 0.2 nm², to match the calculated one, to ignore its neighbours and to trap each molecule that strikes it while it's empty. Desorption follows from that by detailed balance. “At once” marks a constant over kT/h, about 10¹³ s⁻¹, where this theory fails and no spread is given. A reaction's rate is how fast an unreacted site is converted for good, if that were its only reaction. A product can fall back until its by-product leaves, or until a further step uses it up, which is assumed to take a second. Only the time that a site spends unreacted is counted, so a rate can exceed that step's. A layer's group that leaves as a molecule counts as lost only once it's in the gas. An H atom that splits off an arriving molecule on a metal is assumed not to return. The rate includes the wait for a molecule, so it can't exceed the collisions, and methods that all reach that limit may still differ on the barrier. Tunnelling, other conformers and a weakly bound molecule's free gliding are left out, so the spread isn't the whole error. These are single steps on an ideal face, and not rates of growth.", "celsius": [150, 250, 350], "pressures_Pa": {"precursor": 10, "inhibitor": 100, "co-reactant": 100}}, "surfaces": {"TiN(100)": {"is": "bare TiN(100)", "work_function_eV": {"r²SCAN+rVV10": 2.79}}, "Si₃N₄": {"is": "amorphous Si₃N₄ with 4.3 NH₂ and 4.3 NH per nm²", "note": "This is one patch of 1.2 nm² of one glass, whose sites differ from each other and from other patches'. Its top has tetrahedra that share an edge, which may be unusually reactive.", "slab's_band_edges_from_the_vacuum_eV": {"r²SCAN+rVV10": {"highest_filled": -4.53, "lowest_empty": -0.76}, "HSE06-D3(BJ)": {"highest_filled": -5.15, "lowest_empty": -0.75}}}}, "precursor_on_the_clean_surfaces": {"TiN(100)": {"cell": "1.16 nm², 104 atoms before the gas, 3×3 k-points and 540 eV", "whole_molecule": {"held_by": "2 bonds between its C and the face's Ti and 3 bonds between its O and the face's Ti", "shortest_distances_Å": {"its C to the face's Ti": 2.13, "its O to the face's Ti": 2.13}, "its_most_stretched_bond": "C–O, by 8%", "bader_charge_of_the_bound_molecule_e": -1.15, "binding_energy_eV": {"r²SCAN+rVV10": -1.53, "rev-vdW-DF2": -1.04, "optB88-vdW": -1.26, "spread": "0.49 eV (32%)"}, "vibrations": "calculated", "desorption": {"log10_prefactor_per_second_at_250_C": 19.3, "log10_rate_constant_per_second": {"r²SCAN+rVV10": [1.7, 5.1, 7.4], "rev-vdW-DF2": [7.6, 9.9, 11.4], "optB88-vdW": [5.0, 7.8, 9.6], "spread": [5.9, 4.8, 4.0]}}}, "fastest_reaction_by_r²SCAN+rVV10_at_250_C": {"equation": "Ru(tmm)(CO)₃ → Ru(tmm)(CO)₂* + CO*", "doubts": ["Some of these results are doubtful; see the notes after them."], "sort": "scission of its Ru–CO bond", "lengths_at_its_top_Å": {"Ru–C, parting": 2.74}, "bader_charge_of_the_gas's_atoms_at_its_end_e": -1.15, "barrier_eV": {"r²SCAN+rVV10": 0.76, "rev-vdW-DF2": 0.74, "optB88-vdW": 0.69, "spread": "0.07 eV (9%)"}, "top_eV": {"r²SCAN+rVV10": -0.77, "rev-vdW-DF2": -0.3, "optB88-vdW": -0.57, "spread": "0.47 eV (61%)"}, "reaction_energy_eV": {"r²SCAN+rVV10": -1.75, "rev-vdW-DF2": -1.32, "optB88-vdW": -1.57, "spread": "0.43 eV (25%)"}, "vibrations": "calculated", "log10_prefactor_per_second_at_250_C": 13.1, "notes_on_the_results": {"doubts": ["By r²SCAN+rVV10 at 250 °C its product mostly falls back, so its rate rests on the assumed further step, and would be higher if that is quicker, as when its parts move apart on the metal or one of them desorbs.", "Its reaction energy is that of a lower form of the product, to which no way was calculated."]}}, "other_reactions": [{"equation": "Ru(tmm)(CO)₃ → RuC₇H₆O₃*, with new covalent bonds", "r²SCAN+rVV10": {"reaction_energy_eV": -1.32}, "notes_on_the_results": {"doubts": ["At 250 °C its product mostly falls back."]}}, {"equation": "Ru(tmm)(CO)₃ → C₇H₅O₃Ru* + H*, by C–H scission, with the H going to the face's N", "r²SCAN+rVV10": {"top_eV": 0.39, "reaction_energy_eV": 0.11}, "notes_on_the_results": {"doubts": ["At 250 °C its product mostly falls back."]}}]}, "Si₃N₄": {"cell": "1.16 nm², 105 atoms before the gas, 1×1 k-points and 540 eV", "whole_molecule": {"held_by": "no bond or hydrogen bond, going by distances", "shortest_distances_Å": {"its H to the face's N": 2.42}, "bader_charge_of_the_bound_molecule_e": -0.03, "binding_energy_eV": {"r²SCAN+rVV10": -0.68, "rev-vdW-DF2": -0.58, "optB88-vdW": -0.78, "HSE06-D3(BJ)": -0.76, "ωB97M-V": -0.72, "spread": "0.20 eV (29%)"}, "vibrations": "calculated", "desorption": {"log10_prefactor_per_second_at_250_C": 17.0, "log10_rate_constant_per_second": {"r²SCAN+rVV10": [10.3, 11.6, 12.4], "rev-vdW-DF2": [11.5, 12.6, "at once"], "optB88-vdW": [9.1, 10.6, 11.7], "HSE06-D3(BJ)": [9.3, 10.8, 11.8], "ωB97M-V": [9.8, 11.2, 12.1], "spread": [2.4, 2.0, null]}}}, "fastest_reaction_by_r²SCAN+rVV10_at_250_C": {"equation": "Ru(tmm)(CO)₃ → Ru(tmm)(CO)₂* + CO", "sort": "loss of its CO to the gas", "lengths_at_its_top_Å": {"Ru–C, parting": 2.59, "Ru–N, forming": 2.79}, "barrier_eV": {"r²SCAN+rVV10": 1.6, "rev-vdW-DF2": 1.56, "optB88-vdW": 1.49, "HSE06-D3(BJ)": 1.6, "ωB97M-V": 1.57, "spread": "0.11 eV (7%)"}, "top_eV": {"r²SCAN+rVV10": 0.92, "rev-vdW-DF2": 0.98, "optB88-vdW": 0.71, "HSE06-D3(BJ)": 0.84, "ωB97M-V": 0.85, "spread": "0.27 eV (29%)"}, "reaction_energy_with_the_by_product_in_the_gas_eV": {"r²SCAN+rVV10": 0.4, "rev-vdW-DF2": 0.5, "optB88-vdW": 0.27, "HSE06-D3(BJ)": 0.17, "ωB97M-V": 0.06, "spread": "0.44 eV (110%)"}, "desorption_barrier_of_the_by_product_eV": {"r²SCAN+rVV10": 0.23, "rev-vdW-DF2": 0.2, "optB88-vdW": 0.27, "HSE06-D3(BJ)": 0.23, "ωB97M-V": 0.22, "spread": "0.07 eV (30%)"}, "vibrations": "calculated", "log10_prefactor_per_second_at_250_C": 13.0}, "other_reactions": [{"equation": "N–H* + Ru(tmm)(CO)₃ → N–Ru(CO)₃(tmm·H)*", "doubts": ["Some of these results are doubtful; see the notes after them."], "r²SCAN+rVV10": {"reaction_energy_eV": -0.41}, "notes_on_the_results": {"doubts": ["At 250 °C its product mostly falls back.", "Its saddle is very loose, or another motion's.", "Its reaction energy is that of a lower form of the product, to which no way was calculated."]}}, {"equation": "Ru(tmm)(CO)₃ → RuC₇H₆O₃(NH₂)*, with what it took from the face in brackets", "r²SCAN+rVV10": {"top_eV": 0.96, "reaction_energy_eV": -0.61}}]}}, "inhibitor_on_the_clean_surfaces": {"TiN(100)": {"cell": "1.16 nm², 104 atoms before the gas, 3×3 k-points and 510 eV", "whole_molecule": {"held_by": "2 bonds between its C and the face's Ti and 1 bond between its S and the face's Ti", "shortest_distances_Å": {"its C to the face's Ti": 2.27, "its S to the face's Ti": 2.57}, "its_most_stretched_bond": "C–S, by 8%", "bader_charge_of_the_bound_molecule_e": -1.03, "binding_energy_eV": {"r²SCAN+rVV10": -1.3, "rev-vdW-DF2": -0.91, "optB88-vdW": -1.06, "spread": "0.39 eV (30%)"}, "vibrations": "calculated", "desorption": {"log10_prefactor_per_second_at_250_C": 18.2, "log10_rate_constant_per_second": {"r²SCAN+rVV10": [3.3, 6.2, 8.1], "rev-vdW-DF2": [7.9, 9.9, 11.2], "optB88-vdW": [6.0, 8.4, 9.9], "spread": [4.6, 3.7, 3.1]}}}, "fastest_reaction_by_r²SCAN+rVV10_at_250_C": {"equation": "thiophene → C₄H₃S* + H*, by C–H scission, on the face's metal atoms", "doubts": ["Some of these results are doubtful; see the notes after them."], "sort": "scission of one of its C–H bonds on the face's metal atoms", "lengths_at_its_top_Å": {"C–H, parting": 1.69}, "bader_charge_of_the_gas's_atoms_at_its_end_e": -1.15, "barrier_eV": {"r²SCAN+rVV10": 1.83, "rev-vdW-DF2": 1.71, "optB88-vdW": 1.72, "spread": "0.12 eV (7%)"}, "top_eV": {"r²SCAN+rVV10": 0.54, "rev-vdW-DF2": 0.8, "optB88-vdW": 0.66, "spread": "0.26 eV (48%)"}, "reaction_energy_eV": {"r²SCAN+rVV10": -0.33, "rev-vdW-DF2": 0.04, "optB88-vdW": -0.17, "spread": "0.37 eV (112%)"}, "vibrations": "calculated", "log10_prefactor_per_second_at_250_C": 14.7, "notes_on_the_results": {"doubts": ["By r²SCAN+rVV10 at 250 °C its H could return within a second, so its rate holds only if that H is carried off."]}}, "log10_rate_of_the_fastest_reaction_per_site_per_second": {"r²SCAN+rVV10": [-3.8, -2.6, -1.9], "rev-vdW-DF2": [-6.4, -5.1, -4.0], "optB88-vdW": [-3.7, -3.7, -2.8], "spread": [2.7, 2.5, 2.1]}, "other_reactions": [{"equation": "thiophene → C₄H₄S*, with its ring open", "r²SCAN+rVV10": {"reaction_energy_eV": -0.92}, "notes_on_the_results": {"doubts": ["At 250 °C its product mostly falls back."]}}, {"equation": "thiophene → C₄H₃S* + H*, by C–H scission, with the H going to the face's N", "r²SCAN+rVV10": {"top_eV": 0.39, "reaction_energy_eV": 0.07}, "notes_on_the_results": {"doubts": ["At 250 °C its product mostly falls back."]}}]}, "Si₃N₄": {"cell": "1.16 nm², 105 atoms before the gas, 1×1 k-points and 510 eV", "whole_molecule": {"held_by": "no bond or hydrogen bond, going by distances", "shortest_distances_Å": {"its H to the face's N": 2.52}, "bader_charge_of_the_bound_molecule_e": -0.01, "binding_energy_eV": {"r²SCAN+rVV10": -0.55, "rev-vdW-DF2": -0.49, "optB88-vdW": -0.62, "HSE06-D3(BJ)": -0.67, "ωB97M-V": -0.61, "spread": "0.18 eV (33%)"}, "vibrations": "calculated", "desorption": {"log10_prefactor_per_second_at_250_C": 15.7, "log10_rate_constant_per_second": {"r²SCAN+rVV10": [10.4, 11.4, 12.1], "rev-vdW-DF2": [11.2, 12.0, 12.6], "optB88-vdW": [9.6, 10.8, 11.5], "HSE06-D3(BJ)": [9.0, 10.3, 11.2], "ωB97M-V": [9.7, 10.8, 11.6], "spread": [2.2, 1.7, 1.4]}}}, "reactions": "None was found, of the sorts that are searched."}}, "inhibitor_layers": {"TiN(100)": {"form": "a layer of C₄H₃S from thiophene, held by C–Ti and S–Ti bonds (thiophene → C₄H₃S* + ½ H₂)", "doubts": ["Some of these results are doubtful; see the notes after them."], "molecules_in_the_cell": 7, "molecules_per_nm2": 3.9, "height_Å": 5.1, "bonds_to_the_face": {"S–Ti": {"for_each_molecule": 0.9, "mean_Å": 2.83}, "C–Ti": {"for_each_molecule": 1.0, "mean_Å": 2.15}}, "share_of_the_face_hidden_from_above": 0.89, "widest_opening_from_above_Å": 2.0, "widest_opening_with_one_missing_Å": 3.9, "energy_of_adding_the_first_eV": {"r²SCAN+rVV10": -0.48, "rev-vdW-DF2": -0.26, "optB88-vdW": -0.39, "spread": "0.22 eV (46%)"}, "loss_by_H₂": {"equation": "C₄H₃S* + H₂ → thiophene + H*", "top_eV": {"r²SCAN+rVV10": 0.41, "rev-vdW-DF2": 0.43, "optB88-vdW": 0.5, "spread": "0.09 eV (22%)"}, "reaction_energy_with_the_by_product_in_the_gas_eV": {"r²SCAN+rVV10": 0.75, "rev-vdW-DF2": 0.7, "optB88-vdW": 0.85, "spread": "0.15 eV (20%)"}, "vibrations": "calculated", "log10_rate_per_molecule_per_second": {"r²SCAN+rVV10": [-2.0, -1.0, -0.3], "rev-vdW-DF2": [-2.2, -1.2, -0.5], "optB88-vdW": [-3.1, -1.8, -1.0], "spread": [1.1, 0.8, 0.7]}}, "notes_on_the_results": {"doubts": ["By r²SCAN+rVV10 this form wouldn't be taken up in 100 s at 100 Pa and then stay for a second, between 100 and 300 °C, so the layer may not form.", "The program warned of the cell with 6 molecules (density in vacuum).", "The program warned of the cell with 7 molecules (density in vacuum).", "The program warned of the cell with 8 molecules (density in vacuum).", "The program warned of the layer with a hole (density in vacuum)."]}}, "Si₃N₄": {"no_layer": "No layer was built, since by r²SCAN+rVV10 the whole molecule leaves within a second even at 100 °C, and no reaction that was found would leave a lasting product within an hour at 1 kPa and up to 400 °C."}}, "precursor_on_a_full_layer": {"TiN(100)": {"note": "These take the layer as given, though r²SCAN+rVV10 doesn't show it to stay at 150 or 250 °C.", "cell": "1.78 nm², with 216 atoms in the slab and its layer, 2×2 k-points and a cutoff of 540 eV", "not_searched": ["The clean face's reaction Ru(tmm)(CO)₃ → C₇H₅O₃Ru* + H*, by C–H scission, with the H going to the face's N wasn't searched here.", "The clean face's reaction Ru(tmm)(CO)₃ → RuC₇H₆O₃*, with new covalent bonds wasn't searched here."], "whole_molecule": {"held_by": "bonding of its O to the face's Ti", "shortest_distances_Å": {"its O to the face's Ti": 2.41}, "height_of_its_Ru_above_the_undisturbed_layer's_highest_heavy_atom_Å": 0.7, "bader_charge_of_the_bound_molecule_e": -0.06, "binding_energy_eV": {"r²SCAN+rVV10": -0.81, "rev-vdW-DF2": -0.58, "optB88-vdW": -0.86, "spread": "0.28 eV (35%)"}, "vibrations": "estimated", "desorption": {"log10_prefactor_per_second_at_250_C": 17.6, "log10_rate_constant_per_second": {"r²SCAN+rVV10": [8.9, 10.5, 11.7], "rev-vdW-DF2": [11.6, 12.7, "at once"], "optB88-vdW": [8.2, 10.1, 11.3], "spread": [3.4, 2.6, null]}}}, "fastest_reaction_by_r²SCAN+rVV10_at_250_C": {"equation": "[C₄H₃S]* + Ru(tmm)(CO)₃ → [C₄H₃S]Ru(tmm)(CO)₂* + CO, where the inhibitor's group is in square brackets", "sort": "an attack at a lone pair of the inhibitor's S", "lengths_at_its_top_Å": {"Ru–C, parting": 2.91, "Ru–S, forming": 3.17}, "barrier_eV": {"r²SCAN+rVV10": 1.88, "rev-vdW-DF2": 1.8, "optB88-vdW": 1.74, "spread": "0.14 eV (7%)"}, "top_eV": {"r²SCAN+rVV10": 1.07, "rev-vdW-DF2": 1.22, "optB88-vdW": 0.88, "spread": "0.34 eV (32%)"}, "reaction_energy_with_the_by_product_in_the_gas_eV": {"r²SCAN+rVV10": 0.72, "rev-vdW-DF2": 0.81, "optB88-vdW": 0.59, "spread": "0.22 eV (31%)"}, "desorption_barrier_of_the_by_product_eV": "The products lie under 0.1 eV higher apart than where the path ended, which may be a strained state.", "vibrations": "estimated", "log10_prefactor_per_second_at_250_C": 12.6}, "log10_rate_of_the_fastest_reaction_per_site_per_second": {"r²SCAN+rVV10": [-14.2, -11.7, -10.0], "rev-vdW-DF2": [-16.0, -13.2, -11.2], "optB88-vdW": [-11.9, -9.9, -8.4], "spread": [4.1, 3.3, 2.8]}}}, "precursor_on_a_layer_with_one_molecule_missing": {"TiN(100)": {"note": "These take the layer as given, though r²SCAN+rVV10 doesn't show it to stay at 150 or 250 °C.", "cell": "1.78 nm², with 208 atoms in the slab and its layer, 2×2 k-points and a cutoff of 540 eV", "not_searched": ["The clean face's reaction Ru(tmm)(CO)₃ → C₇H₅O₃Ru* + H*, by C–H scission, with the H going to the face's N wasn't searched here.", "The clean face's reaction Ru(tmm)(CO)₃ → RuC₇H₆O₃*, with new covalent bonds wasn't searched here."], "whole_molecule": {"held_by": "bonding of its O to the face's Ti", "shortest_distances_Å": {"its O to the face's Ti": 2.29}, "height_of_its_Ru_above_the_undisturbed_layer's_highest_heavy_atom_Å": -0.5, "bader_charge_of_the_bound_molecule_e": -0.09, "binding_energy_eV": {"r²SCAN+rVV10": -1.24, "rev-vdW-DF2": -0.95, "optB88-vdW": -1.31, "spread": "0.36 eV (29%)"}, "vibrations": "estimated", "desorption": {"log10_prefactor_per_second_at_250_C": 18.0, "log10_rate_constant_per_second": {"r²SCAN+rVV10": [4.1, 6.8], "rev-vdW-DF2": [7.6, 9.6, 10.9], "optB88-vdW": [3.3, 6.1, 8.0]}}}, "fastest_reaction_by_r²SCAN+rVV10_at_250_C": {"equation": "[C₄H₃S]* + Ru(tmm)(CO)₃ → [C₄H₃S]Ru(tmm)(CO)₂* + CO, where the inhibitor's group is in square brackets", "doubts": ["Some of these results are doubtful; see the notes after them."], "sort": "an attack at a lone pair of the inhibitor's S", "lengths_at_its_top_Å": {"Ru–C, parting": 2.81, "Ru–S, forming": 3.07}, "barrier_eV": {"r²SCAN+rVV10": 2.13, "rev-vdW-DF2": 2.01, "optB88-vdW": 2.01, "spread": "0.12 eV (6%)"}, "top_eV": {"r²SCAN+rVV10": 0.89, "rev-vdW-DF2": 1.05, "optB88-vdW": 0.7, "spread": "0.35 eV (39%)"}, "reaction_energy_with_the_by_product_in_the_gas_eV": {"r²SCAN+rVV10": 0.49, "rev-vdW-DF2": 0.65, "optB88-vdW": 0.36, "spread": "0.29 eV (59%)"}, "desorption_barrier_of_the_by_product_eV": {"r²SCAN+rVV10": 0.45, "rev-vdW-DF2": 0.34, "optB88-vdW": 0.45, "spread": "0.11 eV (24%)"}, "vibrations": "estimated", "log10_prefactor_per_second_at_250_C": 12.9, "notes_on_the_results": {"doubts": ["Its saddle wasn't followed down to the reactants and the products.", "Other bonds changed too, or an inhibitor was pushed up, and the energies include that."]}}, "log10_rate_of_the_fastest_reaction_per_site_per_second": {"rev-vdW-DF2": [-14.1, -11.7], "optB88-vdW": [-10.9, -8.3, -7.1]}, "other_reactions": [{"equation": "Ru(tmm)(CO)₃ → Ru(tmm)(CO)₂* + CO*", "r²SCAN+rVV10": {"reaction_energy_eV": -0.08}, "notes_on_the_results": {"doubts": ["It rises to its products, with no saddle.", "At 250 °C its product mostly falls back."]}}]}}, "comparison": {"about": "These are calculated steps on ideal slabs, and no forecast of whether or where a film grows, even where the methods agree. A rule that we built on such steps called 22 of 50 published cases of selective deposition rightly (44%), where always saying “no selectivity” gets 25. What follows comes from the same states as the rates above. The precursor's uptake is how often an empty site gains it for at least a second. Where the bound molecule stays that long, every collision is assumed to count, less any that a calculated saddle before that state turns back. Otherwise it's the collisions times the chance of its likeliest reaction that leaves its central atom there. It has a range where a product can fall back or carry that atom off, or where the whole molecule, if it ignored its neighbours, would fill most sites but leaves within a second, as the further step that uses that state up takes a second or no time. Where r²SCAN+rVV10 has a by-product leave within that second, its calculated exit is the further step, and gives no range. By our own criterion the inhibitor stays where a lone molecule takes the layer's form within 100 s at 100 Pa, and then can't return to the gas within a second. A form that loses an H to a metal, or an acidic one to a bare metallic nitride's N or a metal's adsorbed O (whose hop to the metal is assumed), stays instead unless it's over 0.2 eV uphill in free energy, with that H adsorbed or gone as H₂ at 0.1 Pa, and always where we lack the H's energy. The layer is then taken to be complete, unless heat removes one of its molecules, or takes one over the top of a scission on a metal (other than a β hydrogen's), within a second, which may only thin it, and the precursor then has no rate. Nor has it where a form that wouldn't last crosses such a top, or loses one of two fragments other than H, sooner than it returns to the gas. Otherwise, where no form stays the surface is taken to be clean, though a few molecules may still break there, and where only another form does, whose layer wasn't calculated, the precursor has no rate. A layer is full by our own cut-off on what a further molecule gains, and a missing molecule's site is as it was before the inhibitor came. Further bonds, cross-links and reactions of a molecule's leftover ligands are left out, and only a few sorts of loss were searched. A form that has given off a by-product is assumed not to return, though on a hydroxylated oxide it might, by taking a neighbouring OH's proton.", "the_inhibitor's_fate": {"TiN(100)": {"note": "These leave out its decomposition, which has no calculated rate.", "r²SCAN+rVV10": ["reacts too slowly to stay", "reacts too slowly to stay", "stays only if its by-product can't return"], "rev-vdW-DF2": ["reacts too slowly to stay", "reacts too slowly to stay", "doesn't stay"], "optB88-vdW": ["reacts too slowly to stay", "reacts too slowly to stay", "reacts too slowly to stay"]}, "Si₃N₄": {"r²SCAN+rVV10": ["doesn't stay", "doesn't stay", "doesn't stay"], "rev-vdW-DF2": ["doesn't stay", "doesn't stay", "doesn't stay"], "optB88-vdW": ["doesn't stay", "doesn't stay", "doesn't stay"], "HSE06-D3(BJ)": ["doesn't stay", "doesn't stay", "doesn't stay"], "ωB97M-V": ["doesn't stay", "doesn't stay", "doesn't stay"]}}, "log10_of_the_precursor's_uptake_on_TiN(100)_over_that_on_Si₃N₄": {"without the inhibitor": {"r²SCAN+rVV10": ["9.8 to 14.6", "7.6 to 13.8", "4.3 to 12.1"], "rev-vdW-DF2": ["6.8 to 14.6", "3.6 to 12.0", "0.9 to 9.7"], "optB88-vdW": ["6.6 to 12.8", "3.6 to 11.2", "0.9 to 9.0"], "spread": [3.2, 4.0, 3.4]}}, "at_250_C": {"the inhibitor": "By r²SCAN+rVV10, on TiN(100) the inhibitor reacts too slowly to stay, and on Si₃N₄ it doesn't stay. On TiN(100) the inhibitor would react in about 10^2.6 s, so a longer dose or a slightly lower barrier would leave some of it.", "without the inhibitor": "By r²SCAN+rVV10, on TiN(100) the precursor is taken up by reacting (Ru(tmm)(CO)₃ → Ru(tmm)(CO)₂* + CO*), at about 10^3 s⁻¹, or at about 10^4 s⁻¹ if the product of another path (Ru(tmm)(CO)₃ → RuC₇H₆O₃*, with new covalent bonds), which can fall back, is used up at once. On Si₃N₄ the precursor is taken up by reacting (Ru(tmm)(CO)₃ → Ru(tmm)(CO)₂* + CO), at about 10^-10 s⁻¹, or at about 10^-5 s⁻¹ if the product of another path (N–H* + Ru(tmm)(CO)₃ → N–Ru(CO)₃(tmm·H)*), which can fall back, is used up at once. Its calculated uptake is at least tenfold faster on TiN(100) by all 3 methods."}}, "run_times": {"about": "Measured hours of all the calculations that this pair draws on, most of which other records share. A card is a GPU.", "programs": ["dft", "dft", "PET-MAD-S 1.6.0", "dft-python", "simple-dftd3 1.7"], "r²SCAN+rVV10": {"core_hours": 1492.41}, "rev-vdW-DF2": {"core_hours": 210.51}, "optB88-vdW": {"core_hours": 215.76}, "HSE06-D3(BJ)": {"core_hours": 1.86, "card_hours": 0.07}, "ωB97M-V": {"core_hours": 2.62, "card_hours": 0.12}, "searches, and other runs": {"core_hours": 473.95, "card_hours": 0.21}}}